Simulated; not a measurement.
{"formula": "CuFe2(P2O7)2", "space_group": "P2_1/c", "property": "Bader charges", "method": {"name": "r²SCAN+U (U = 2.5 eV on Fe), with Bader's analysis of the density", "program": "our DFT code", "known_error": "In our tests on over 100 crystals, our DFT code's and VASP's mean charges of an element differed by 0.01 e in the median, and by about 0.3 e at most, in perchlorates, where our DFT code's match a calculation with all the electrons."}, "notes": ["Sites are numbered by element in the order of the structure's list, and are given only where an element's atoms differ by 0.05 e or more.", "A Bader charge is not an oxidation state: in a salt it's usually smaller, and in an alloy it also counts how the atoms share the space.", "Our own script averages the atoms' charges, and gives any maximum of the density on a bond between two like atoms of a non-metal or metalloid to those atoms.", "The remaining notes are on the crystal's structure and ground state.", "r²SCAN+U can choose the wrong magnetic order, or give one to a crystal that really has none."], "caution": "The crystal's structure or ground state is in some doubt; see the notes after the results.", "structure": {"cell": {"a": 6.61, "b": 5.182, "c": 16.807, "beta": 111.15}, "sites": [["Cu", "2a", 0, 0, 0], ["Fe", "4e", 0.2168, 0.2455, 0.8801], ["P", "4e", 0.1143, 0.2485, 0.6678], ["P", "4e", 0.4507, 0.2237, 0.5949], ["O", "4e", 0.018, 0.5274, 0.8827], ["O", "4e", 0.0382, 0.5061, 0.6185], ["O", "4e", 0.1267, 0.223, 0.2579], ["O", "4e", 0.2588, 0.1989, 0.013], ["O", "4e", 0.3576, 0.2183, 0.6707], ["O", "4e", 0.3698, 0.5815, 0.3808], ["O", "4e", 0.4787, 0.0495, 0.4128]], "relaxed_in": "r²SCAN+U (U = 2.5 eV on Fe)", "starting_structure": "a measured one from the Crystallography Open Database"}, "values": {"mean_charges_e": {"Cu": 1.27, "Fe": 2.09, "P": 3.9, "O": -1.5}, "charges_of_unlike_sites_e": {"O1": -1.5, "O2": -1.45, "O3": -1.5, "O4": -1.47, "O5": -1.6, "O6": -1.51, "O7": -1.49}, "mean_basin_volumes_Å3": {"Cu": 13.2, "Fe": 7.5, "P": 2.8, "O": 15.8}}, "ground_state": {"method": "r²SCAN+U", "program": "our DFT code", "energy_above_hull_meV_per_atom": 0, "magnetic_order": "ferrimagnetic", "kind_of_order_is_decided_in_this_method": false}, "notes_on_the_results": {"notes": ["The basins leave out 3% of the cell, where the density is under 0.001 electrons per bohr³.", "The remaining notes are on the crystal's structure and ground state.", "The magnetic order is undecided, since the lowest states are too close to rank with confidence.", "The crystal has moments on Cu, which has no U, and in our tests on such compounds the gap in r²SCAN+U was typically a third of HSE06's."]}, "run_times": {"this_property": ["Our DFT code, r²SCAN+U single point with Bader charges (42 atoms, 96 k-points, spin-polarised): 2.1 min on 16 vCPUs (AMD EPYC)."]}}